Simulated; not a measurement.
{"formula": "NiRhP6", "space_group": "C2/m", "property": "relaxed structure and formation energy", "method": {"name": "r²SCAN", "program": "dft", "known_error": "On magnetic metals in our tests, it missed measured formation enthalpies by 0.08 eV per atom and volumes by 2% on average. Its competing phases and elements may have used any of our builds. Put on one zero, their energies agreed within 0.13 meV per atom in nine of ten, but about one magnetic run in fifty ended in another state."}, "notes": ["A learned potential took the relaxation's first steps, and DFT finished it. No distortion of lower symmetry was looked for, except any that an order of spins or orbitals brings, so the crystal may be unstable against one.", "The hull is built from a list of measured and predicted phases of these elements, in the same method. Most of those were relaxed by a learned potential and then loosely by DFT, which in a few left the potential's cell as it was.", "In our tests the cohesive energies of 22 transition metals missed by 0.4 eV per atom on average, and a compound carries its elements' errors in proportion.", "The states at the Fermi level are averaged over about 0.1 eV.", "A label such as P1 counts that element's sites, in the structure's order.", "The formation energy is relative to ferromagnetic fcc Ni, fcc Rh and black P (measured enthalpies usually start from red P or else from white P, which lies higher).", "Our list of phases has no other structure of this formula, so none was compared."], "caution": "Some of these results are doubtful; see the notes after them.", "values": {"formation_energy_eV_per_atom": -0.473, "energy_above_hull_meV_per_atom": 27, "cohesive_energy_eV_per_atom": 4.27, "band_gap_eV": 0.0, "states_at_fermi_level_per_eV_per_atom": 0.39, "unenhanced_sommerfeld_coefficient_mJ_per_K2_per_mol_of_atoms": 0.93, "density_g_per_cm3": 4.64, "volume_Å3_per_atom": 15.55, "magnetic_order": "ferromagnetic", "kind_of_order_is_decided_in_this_method": false, "net_moment_μB_per_formula_unit": 0.24, "dimensions_of_bonding": 3, "is_polar": false, "nearest_neighbours_Å": {"P–P": 2.22, "Ni–P": 2.29, "Rh–P": 2.34}, "neighbours": {"Ni": "6 P (4 at 2.29 and 2 at 2.30 Å) [NiP₆ octahedron, angles 82 to 98°]", "Rh": "6 P (2 at 2.34 and 4 at 2.35 Å) [RhP₆ octahedron, angles 82 to 98°]", "P1": "2 P at 2.23 and 2.29 Å and 2 Rh at 2.34 Å", "P2": "2 P at 2.23 and 2.29 Å and 2 Ni at 2.30 Å", "P3": "2 P at 2.22 and 2.29 Å, 1 Ni at 2.29 Å and 1 Rh at 2.35 Å", "P4": "2 P at 2.23 and 2.29 Å, 1 Ni at 2.29 Å and 1 Rh at 2.35 Å"}, "shortest_distances_of_other_pairs_Å": {"Ni–Ni": 3.96, "Rh–Rh": 3.96, "Ni–Rh": 3.96}, "lowest_mixture_of_other_formulas": [{"formula": "NiP3", "space_group": "Im-3", "share_of_atoms": 0.5, "formation_energy_eV_per_atom": -0.333, "structure_is_from": "the Materials Project"}, {"formula": "RhP3", "space_group": "Im-3", "share_of_atoms": 0.5, "formation_energy_eV_per_atom": -0.667, "structure_is_from": "the Materials Project"}], "energy_above_that_mixture_meV_per_atom": 27}, "structure": {"cell": {"a": 11.185, "b": 7.921, "c": 7.924, "beta": 134.86}, "sites": [["Ni", "4e", 0.25, 0.25, 0], ["Rh", "4f", 0.25, 0.25, 0.5], ["P", "4i", 0.1421, 0, 0.2793], ["P", "4i", 0.1463, 0, 0.002], ["P", "8j", 0.0033, 0.3597, 0.8589], ["P", "8j", 0.1407, 0.1446, 0.6454]], "relaxed_in": "r²SCAN", "before_relaxation": {"source": "a calculated one from the Alexandria database", "space_group": "C2/m", "cell": {"a": 11.24, "b": 7.954, "c": 7.963, "beta": 134.83}, "sites": [["Ni", "4e", 0.25, 0.25, 0], ["Rh", "4f", 0.25, 0.25, 0.5], ["P", "4i", 0.1414, 0, 0.2787], ["P", "4i", 0.1461, 0, 0.0008], ["P", "8j", 0.0036, 0.3592, 0.8597], ["P", "8j", 0.141, 0.1441, 0.6459]]}}, "notes_on_the_results": {"notes": ["Its moments are too faint for the states to be ranked, so the kind of order isn't decided.", "Through its 6 P, Ni shares corners with 2 Ni (Ni–P–Ni 119°) and 4 Rh. Through its 6 P, Rh shares corners with 4 Ni and 2 Rh (Rh–P–Rh 116°).", "The relaxed crystal is itself among the listed phases, one from Alexandria.", "DFT often gives a metal weak moments that the real one lacks, so this one's may not be real."]}, "run_times": {"relaxation_and_ground_state": ["The learned potential PET-OMat, first guess at the structure, which DFT may not use (16 atoms): 12 s on 4 vCPUs (AMD EPYC).", "r²SCAN single point, 2 runs (16 atoms): 14 s (32 k-points, spin-polarised) and 16 s (5×5×5 k-mesh, light settings) on 4 vCPUs (AMD EPYC).", "r²SCAN single point, 13 runs (spin-polarised): from 8 s (16 atoms, 5×5×5 k-mesh, light settings) to 65 s (32 atoms, 75 k-points, light settings) on 16 vCPUs (AMD EPYC), summing to 5.0 min.", "r²SCAN relaxation (16 atoms, 180 k-points, spin-polarised, 5 steps): 28 s on 16 vCPUs (AMD EPYC).", "r²SCAN single point with band energies (16 atoms, 392 k-points, bands at 234 k-points, spin-polarised): 50 s on 16 vCPUs (AMD EPYC).", "Together these used 1.7 vCPU-hours."]}}